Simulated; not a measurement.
{"formula": "YbZnPb", "space_group": "P6_3mc", "property": "band gap", "method": {"name": "HSE06, without phonons or spin–orbit coupling", "program": "our DFT code", "known_error": "In our tests HSE06 closed several narrow gaps, of up to 0.3 eV, and an optical one of 0.75 eV. A zero can also be false where the real crystal has a lower symmetry."}, "notes": ["The remaining notes are on the crystal's structure and ground state.", "r²SCAN binds trivalent Yb too weakly, by about 0.6 eV for each Yb atom beyond its usual error, and divalent YbCl₂ by 0.4, in our tests against measurement. It also puts Yb's filled 4f levels too high, which narrows the gap of a compound of divalent Yb or closes it."], "caution": "The crystal's structure or ground state is in some doubt; see the notes after the results.", "values": {"band_gap_eV": 0.0, "band_gap_with_spin_orbit_eV": null}, "structure": {"cell": {"a": 4.711, "c": 7.506}, "sites": [["Yb", "2a", 0, 0, 0], ["Zn", "2b", "1/3", "2/3", 0.1854], ["Pb", "2b", "1/3", "2/3", 0.777]], "relaxed_in": "r²SCAN", "starting_structure": "a calculated one from the Materials Project"}, "ground_state": {"method": "r²SCAN", "program": "our DFT code", "energy_above_hull_meV_per_atom": 0, "band_gap_eV": 0.0, "band_gap_with_spin_orbit_eV": 0.0, "magnetic_order": "none"}, "repeats": [{"of": "relaxation and ground state", "report": ["Where the record gives no value, any figure that this repeat has for it isn't a value either.", "VASP relaxed YbZnPb again in r²SCAN, from our DFT code's structure but with its own starting spins, with VASP's own PAW files and energies of the elements. Our DFT code's values are in brackets.", "It has space group P6_3mc, with a = 4.715 Å (4.711 Å), c = 7.511 Å (7.506 Å), and no atom shifted by more than 0.001 Å within the cell.", "Formation energy: −0.476 eV per atom (−0.480).", "Volume: 24.10 Å³ per atom (24.05).", "Gap in HSE06: 0.00 eV (0.00).", "Gap in r²SCAN: 0.00 eV (0.00)."], "run_times": {"this_calculation": ["The learned potential PET-OMat, finite-difference Hessian to precondition DFT's relaxation, 2 runs (6 atoms): 8 to 10 s each on 4 vCPUs (Intel Xeon).", "Our DFT code, HSE06 single point with band energies (6 atoms, 18 k-points, bands at 2 k-points): 19 s on 16 vCPUs (AMD EPYC)."]}}], "notes_on_the_results": {"notes": ["HSE06 with spin–orbit coupling wasn't run, since so plain a metal would have no gap with it either.", "The remaining notes are on the crystal's structure and ground state.", "Learned potentials relaxed some other structures of this formula and put them higher, and DFT didn't calculate them, so one may still be lower.", "Spin–orbit coupling takes the ground state's density of states at the Fermi level from 0.25 to 0.83 per eV per atom. So large a change may come from a sharp peak, and is then unreliable."]}, "run_times": {"this_property": ["Our DFT code, HSE06 single point with band energies (6 atoms, 144 k-points, bands at 5 k-points): 83 s on 16 vCPUs (AMD EPYC)."]}}